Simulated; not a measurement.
{"material": "amorphous SiO₂/largely crystalline HfO₂ with an oxide layer of Ce", "family": "dipole layers between amorphous silica and largely crystalline hafnia", "design": {"dopant": "Ce", "codopant": null, "share": 50}, "added_cations_1e14_per_cm2": {"Ce": 7.26}, "method": "Learned potentials made this structure. NEP89 quenched the two films, and PET-MAD relaxed them, and then, with every mass set to 25 u, melted the middle of the stack at 5000 K, held it at 3200 K for 4.5 ps, cooled it to 1400 K in 9 ps and then to 100 K, and relaxed it. r²SCAN at 500 eV (PAW, Γ point, dipole correction) then relaxed it for up to 12 steps, towards 0.12 eV/Å. Atoms tagged 0 stayed where the potentials put them, and those tagged 2 moved as one body. The undoped stacks' and crystalline oxides' values were calculated beforehand in the DFT code, with the same PAW files. A threshold shift is the vacuum step of a blank, which is the same stack with a layer of HfO₂, less this stack's.", "check_against_measurements": "This method missed its check: for six elements, differences between mean shifts were 0.32 V off, where 0.25 was allowed and predicting no change gives 0.44. That supports a large change's direction, and not its size. The other quantities are unchecked. No measured shift was compared for Ce.", "limits": "There is no silicon channel, gate metal or fixed charge, and the layer was put at the interface by hand. The potentials have no explicit long-range electrostatics. PET-MAD's energies favour large dipoles more than r²SCAN's do, so it probably exaggerates differences between layers. The slab's free faces can set its gap. The melt's height is fixed by an assumed volume for each oxide, which the added thickness mostly repeats.", "note": "This is one small glass. Its step scatters from glass to glass by 0.6 to 1.2 V, depending on the layer, so only the mean of many is a prediction. A state's shares are as the DFT code divides it among the atoms, and another division would give other shares.", "zero_of_the_shifts": "The blank only adds HfO₂ to HfO₂, which should shift nothing, yet its vacuum step lies 0.26 ± 0.05 V from that of the stack with no layer, for an unknown cause. So the zero of these shifts is unsure by about that much, and those from the blank were mostly more negative than the measured ones.", "threshold_shift_of_all_cells_V": {"mean": -0.481, "standard_error": 0.057, "cells": 124, "mean_from_the_stack_with_no_layer": -0.22}, "r2SCAN": {"vacuum_step_hafnia_less_silica_eV": -0.684, "slab_gap_eV": 1.043, "highest_filled_state_shares": {"O": 0.95, "Si": 0.0, "Hf": 0.04, "Ce": 0.01}, "lowest_empty_state_shares": {"O": 0.04, "Si": 0.0, "Hf": 0.0, "Ce": 0.96}, "threshold_shift_V": -1.006, "largest_force_left_eV_per_angstrom": 0.165, "dopants": {"Ce": {"effective_coordination_number": 5.89, "oxygen_bond_angstrom": 2.271, "share_of_its_oxygens_on_Si": 0.4, "share_of_its_oxygens_on_Hf": 0.57}}, "Si_O_Si_bridges": 40, "oxygens_on_one_Si": 16, "O_O_bonds": 0}, "structure_from_the_learned_potentials": {"cell_angstrom": [10.5, 10.5, 29.0], "elements": "O O O O O O O O O Si O O Si Si O Si Si Si O O O O O O O Si O O O O O Si O O O O O O O O O O Si Si Si O Si O O O Si O O O Si Si O O Si Si Si O Si O Si Si O O Si O Si Si O Hf O O O O O O O Hf Hf O O O Hf Hf O Hf O O O Hf Hf O Hf O O O Hf O O O O O O Hf O O O O Hf O O Hf O Hf Hf O O O O Hf O Hf O O O O O Hf O Hf Hf O Hf Hf O Hf O Hf O O O O Ce O O O Ce O O O Ce Ce Ce O O O O Ce Ce Ce O O O O", "tags": "100100010010101110101101110110001101111000110010000000101110111110110000222121121221112121122211111112121211212221111122122112111222221221222122111111111111111111111111", "positions_angstrom": [[4.552, 1.206, 13.872], [7.977, 2.748, 6.651], [0.426, 9.484, 7.233], [7.207, 1.455, 14.036], [2.584, 2.646, 5.524], [4.185, 0.449, 5.985], [9.515, 9.741, 5.047], [1.869, 5.347, 9.794], [2.039, 4.202, 7.55], [7.746, 1.691, 7.847], [2.151, 6.244, 15.133], [6.371, 1.012, 7.39], [3.242, 1.868, 8.836], [0.568, 9.525, 5.607], [4.541, 0.606, 18.006], [5.09, 4.429, 9.085], [3.569, 8.913, 11.962], [9.56, 9.828, 8.021], [6.563, 9.404, 10.008], [1.297, 8.131, 5.11], [8.578, 6.028, 9.913], [4.175, 0.639, 9.479], [8.597, 4.931, 5.41], [7.337, 9.371, 16.498], [7.676, 2.295, 9.362], [0.598, 5.894, 14.979], [0.085, 3.268, 6.022], [7.097, 4.257, 18.418], [5.006, 4.398, 10.756], [8.351, 9.051, 7.266], [9.152, 0.88, 7.851], [5.559, 10.349, 6.643], [2.156, 8.958, 15.999], [5.322, 2.307, 15.902], [2.138, 6.81, 7.285], [2.223, 2.579, 9.935], [9.257, 9.476, 9.608], [7.416, 4.102, 11.532], [2.182, 8.354, 12.586], [9.245, 4.48, 7.994], [2.243, 1.184, 7.676], [7.773, 6.522, 7.361], [8.342, 0.844, 12.962], [5.696, 7.3, 13.706], [9.147, 3.828, 6.485], [1.614, 5.299, 5.227], [5.755, 2.184, 14.353], [8.038, 7.598, 5.024], [1.598, 0.23, 5.274], [6.657, 4.666, 8.62], [1.607, 3.85, 6.032], [4.051, 5.562, 8.543], [10.165, 6.702, 6.39], [6.602, 9.758, 5.503], [7.456, 2.5, 10.952], [1.216, 6.734, 5.95], [9.758, 0.534, 18.247], [7.157, 7.751, 14.198], [5.016, 9.631, 9.471], [2.69, 1.112, 6.106], [5.936, 4.549, 12.118], [4.053, 8.672, 10.374], [8.045, 9.178, 10.73], [3.28, 0.02, 11.946], [1.652, 4.034, 10.792], [8.066, 5.465, 8.541], [4.426, 3.001, 8.556], [7.867, 10.166, 11.997], [8.619, 6.443, 5.988], [5.19, 9.317, 7.875], [2.451, 5.576, 8.298], [8.099, 9.102, 5.654], [5.666, 4.013, 22.159], [4.196, 7.514, 23.546], [2.9, 2.267, 23.921], [1.742, 4.016, 18.401], [5.343, 9.264, 23.972], [9.688, 7.434, 18.223], [9.563, 5.761, 20.099], [8.196, 4.015, 21.969], [7.104, 2.29, 20.292], [6.782, 5.764, 22.45], [1.532, 2.267, 22.446], [1.819, 2.2, 20.272], [1.786, 5.804, 20.299], [10.017, 9.268, 16.13], [1.533, 9.266, 22.444], [0.493, 5.729, 18.639], [0.094, 2.264, 23.973], [3.244, 0.541, 19.755], [4.328, 5.802, 20.209], [2.901, 9.268, 23.919], [2.9, 5.77, 23.92], [4.196, 0.514, 23.549], [8.442, 3.998, 19.906], [4.32, 2.277, 19.922], [3.185, 3.994, 19.831], [7.902, 2.556, 16.461], [9.73, 4.046, 18.221], [10.368, 4.543, 14.409], [5.855, 9.317, 18.093], [2.946, 7.516, 21.962], [9.583, 9.257, 20.016], [5.341, 5.763, 23.971], [4.363, 9.214, 19.648], [8.15, 5.767, 23.925], [7.044, 5.835, 20.378], [9.362, 3.971, 16.167], [0.416, 4.016, 22.16], [7.06, 9.262, 20.255], [0.417, 7.516, 22.158], [0.094, 9.266, 23.972], [9.447, 7.515, 23.552], [4.649, 9.175, 16.385], [9.509, 0.345, 13.947], [5.762, 5.777, 18.782], [10.283, 7.113, 14.194], [3.435, 7.399, 16.234], [4.195, 4.013, 23.55], [8.196, 0.515, 21.967], [7.107, 0.511, 18.308], [8.152, 2.267, 23.926], [8.198, 7.514, 21.967], [0.531, 2.285, 18.506], [1.944, 0.666, 18.125], [6.783, 2.266, 22.451], [1.917, 7.289, 18.175], [1.875, 9.242, 20.208], [6.992, 7.458, 18.285], [2.946, 0.516, 21.963], [5.668, 0.516, 22.159], [9.449, 0.514, 23.55], [0.417, 0.515, 22.155], [1.531, 5.767, 22.446], [3.192, 7.509, 19.816], [5.343, 2.264, 23.976], [6.784, 9.265, 22.449], [8.406, 0.499, 19.89], [5.67, 7.514, 22.158], [9.446, 4.015, 23.553], [8.152, 9.268, 23.924], [8.389, 7.573, 19.866], [2.943, 4.016, 21.965], [0.093, 5.766, 23.974], [7.936, 5.457, 15.957], [5.53, 3.539, 13.367], [0.551, 9.199, 18.26], [4.844, 8.422, 12.863], [4.444, 7.171, 18.012], [6.005, 6.047, 12.639], [8.307, 7.452, 16.025], [0.123, 4.351, 11.266], [4.816, 6.8, 14.958], [0.02, 2.269, 16.478], [3.882, 1.965, 11.912], [9.266, 5.891, 11.891], [5.874, 2.445, 18.152], [4.523, 4.224, 18.221], [1.938, 0.5, 14.5], [8.553, 7.848, 11.54], [6.027, 1.875, 11.335], [3.428, 0.414, 15.95], [8.708, 0.632, 16.215], [0.839, 9.26, 14.144], [9.61, 2.274, 20.008], [8.7, 1.997, 11.871], [0.077, 5.743, 16.543], [2.587, 3.746, 12.069]]}, "structure_after_r2SCAN": {"cell_angstrom": [10.5, 10.5, 29.0], "elements": "O O O O O O O O O Si O O Si Si O Si Si Si O O O O O O O Si O O O O O Si O O O O O O O O O O Si Si Si O Si O O O Si O O O Si Si O O Si Si Si O Si O Si Si O O Si O Si Si O Hf O O O O O O O Hf Hf O O O Hf Hf O Hf O O O Hf Hf O Hf O O O Hf O O O O O O Hf O O O O Hf O O Hf O Hf Hf O O O O Hf O Hf O O O O O Hf O Hf Hf O Hf Hf O Hf O Hf O O O O Ce O O O Ce O O O Ce Ce Ce O O O O Ce Ce Ce O O O O", "tags": "100100010010101110101101110110001101111000110010000000101110111110110000222121121221112121122211111112121211212221111122122112111222221221222122111111111111111111111111", "positions_angstrom": [[5.042, 1.196, 13.743], [7.977, 2.748, 6.651], [0.426, 9.484, 7.233], [7.608, 1.739, 13.81], [2.584, 2.646, 5.524], [4.185, 0.449, 5.985], [9.515, 9.741, 5.047], [1.884, 5.343, 9.8], [2.039, 4.202, 7.55], [7.746, 1.691, 7.847], [2.483, 7.091, 14.68], [6.371, 1.012, 7.39], [3.251, 1.859, 8.857], [0.568, 9.525, 5.607], [5.045, 1.126, 17.733], [5.091, 4.446, 9.078], [3.546, 8.788, 11.801], [9.56, 9.828, 8.021], [6.608, 9.5, 10.023], [1.297, 8.131, 5.11], [8.637, 6.032, 9.891], [4.178, 0.635, 9.504], [8.597, 4.931, 5.41], [7.73, 9.978, 16.102], [7.601, 2.37, 9.28], [0.961, 6.617, 14.6], [0.085, 3.268, 6.022], [7.575, 4.85, 18.014], [5.028, 4.543, 10.73], [8.351, 9.051, 7.266], [9.152, 0.88, 7.851], [5.559, 10.349, 6.643], [2.555, 9.623, 15.648], [5.7, 2.592, 15.644], [2.138, 6.81, 7.285], [2.222, 2.553, 9.955], [9.31, 9.481, 9.602], [7.477, 4.171, 11.452], [2.072, 8.272, 12.184], [9.245, 4.48, 7.994], [2.243, 1.184, 7.676], [7.773, 6.522, 7.361], [8.636, 1.013, 12.708], [5.86, 7.419, 13.61], [9.147, 3.828, 6.485], [1.614, 5.299, 5.227], [6.117, 2.348, 14.118], [8.038, 7.598, 5.024], [1.598, 0.23, 5.274], [6.657, 4.666, 8.62], [1.607, 3.85, 6.032], [4.051, 5.562, 8.543], [10.165, 6.702, 6.39], [6.602, 9.758, 5.503], [7.44, 2.584, 10.854], [1.216, 6.734, 5.95], [10.265, 1.158, 17.888], [7.243, 8.155, 13.924], [5.066, 9.674, 9.454], [2.69, 1.112, 6.106], [6.012, 4.674, 12.022], [4.124, 8.634, 10.268], [8.097, 9.22, 10.715], [3.275, -0.104, 12.007], [1.672, 4.008, 10.765], [8.066, 5.465, 8.541], [4.419, 3.007, 8.593], [8.047, 10.235, 11.97], [8.619, 6.443, 5.988], [5.19, 9.317, 7.875], [2.451, 5.576, 8.298], [8.099, 9.102, 5.654], [6.138, 4.612, 21.76], [4.668, 8.112, 23.148], [3.372, 2.865, 23.523], [2.216, 4.604, 18.001], [5.815, 9.862, 23.573], [10.178, 7.996, 17.823], [10.042, 6.347, 19.711], [8.667, 4.613, 21.57], [7.575, 2.89, 19.888], [7.254, 6.362, 22.051], [2.004, 2.865, 22.048], [2.278, 2.795, 19.872], [2.255, 6.41, 19.888], [10.469, 9.924, 15.815], [2.005, 9.864, 22.046], [0.962, 6.312, 18.244], [0.566, 2.862, 23.574], [3.718, 1.112, 19.406], [4.809, 6.361, 19.864], [3.373, 9.867, 23.52], [3.371, 6.368, 23.522], [4.668, 1.112, 23.15], [8.902, 4.6, 19.517], [4.782, 2.868, 19.552], [3.657, 4.586, 19.444], [8.329, 3.184, 16.014], [10.186, 4.63, 17.832], [10.746, 5.295, 13.9], [6.352, 9.911, 17.807], [3.418, 8.114, 21.563], [10.037, 9.838, 19.604], [5.813, 6.361, 23.573], [4.832, 9.79, 19.363], [8.622, 6.365, 23.527], [7.52, 6.429, 19.977], [9.806, 4.56, 15.79], [0.888, 4.614, 21.761], [7.512, 9.851, 19.806], [0.889, 8.114, 21.76], [0.566, 9.864, 23.573], [9.919, 8.113, 23.153], [5.03, 9.676, 16.106], [9.948, 0.704, 13.566], [6.218, 6.349, 18.407], [10.509, 7.845, 14.039], [3.816, 7.995, 16.014], [4.667, 4.611, 23.151], [8.668, 1.114, 21.569], [7.635, 1.118, 17.912], [8.624, 2.865, 23.528], [8.669, 8.112, 21.569], [1.002, 2.892, 18.136], [2.441, 1.278, 17.734], [7.255, 2.864, 22.053], [2.412, 7.859, 17.735], [2.328, 9.827, 19.792], [7.473, 8.014, 17.867], [3.418, 1.114, 21.564], [6.14, 1.114, 21.761], [9.92, 1.112, 23.152], [0.889, 1.114, 21.757], [2.003, 6.365, 22.047], [3.667, 8.085, 19.458], [5.814, 2.862, 23.578], [7.256, 9.863, 22.05], [8.911, 1.102, 19.503], [6.142, 8.113, 21.76], [9.918, 4.613, 23.155], [8.624, 9.866, 23.526], [8.873, 8.137, 19.454], [3.415, 4.614, 21.567], [0.565, 6.364, 23.576], [8.423, 6.022, 15.436], [5.621, 3.682, 13.263], [1.003, 9.787, 17.842], [4.737, 8.312, 12.806], [4.908, 7.772, 17.748], [6.216, 6.148, 12.588], [8.627, 8.071, 15.607], [0.13, 4.274, 11.182], [5.201, 6.955, 15.009], [0.462, 2.873, 16.061], [3.804, 1.924, 12.085], [9.371, 5.927, 11.839], [6.343, 3.02, 17.826], [4.982, 4.804, 17.843], [2.446, 1.221, 14.064], [8.555, 7.861, 11.476], [6.036, 1.982, 11.316], [3.829, 0.981, 15.749], [9.167, 1.239, 15.887], [1.308, 9.797, 13.805], [10.09, 2.89, 19.641], [8.828, 2.08, 11.524], [0.6, 6.232, 16.156], [2.621, 3.765, 12.05]]}, "run_times": ["melt and quench of 2 cells with the learned potential PET-MAD, 64 runs (168 atoms): 2,114 to 5,692 s each on 4 vCPUs (AMD EPYC, Intel Xeon).", "r²SCAN relaxation, 128 runs (168 atoms): 595 to 18,327 s each on 16 vCPUs (AMD EPYC, Intel Xeon).", "HSE06 single point, 4 runs (168 atoms): 548 to 1,435 s each on 16 vCPUs (AMD EPYC, Intel Xeon)."]}